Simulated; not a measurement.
{"material": "amorphous Ge₁₃Se₅₀Te₃₇", "nominal_atomic_percent": {"Ge": 13.0, "Se": 50.0, "Te": 37.0}, "how_its_cells_were_made": "A learned potential (a NEP) cooled 6 melts of about 100 atoms (starting temperature 1200 K) at 0.7 K/ps, under 0.3 GPa, and another, PET-MAD, annealed them. VASP, in r²SCAN+rVV10 without spin, then relaxed each glass's atoms and volume at 0 K. The melts were cooled under a load, which was chosen to bring six trial glasses near their measured densities. So fast a quench leaves more disorder than a real glass has, and the composition may really crystallise or unmix.", "cell": "Number 3 of 6. One cell's values scatter about the glass's.", "atoms_in_the_cell": {"Ge": 13, "Se": 50, "Te": 37}, "structure": {"method": "A learned potential's quench, last relaxed in r²SCAN+rVV10 by our DFT code.", "cubic_cell_side_angstrom": 14.792, "positions_angstrom": {"Ge": [[13.97, 1.56, 14.62], [14.52, 5.23, 3.96], [6.42, 4.42, 10.2], [4.23, 13.45, 10.82], [11.24, 11.16, 11.72], [12.46, 8.08, 2.29], [5.95, 1.51, 12.76], [1.87, 7.56, 12.26], [0.22, 0.18, 7.8], [11.16, 6.12, 5.31], [14.07, 5.28, 11.32], [13.98, 1.75, 10.99], [13.26, 7.08, 13.55]], "Se": [[10.38, 0.99, 8.02], [12.44, 11.62, 13.73], [13.98, 1.56, 6.16], [10.69, 7.59, 8.56], [12.81, 10.84, 9.96], [14.67, 14.41, 0.94], [14.69, 11.05, 13.29], [0.26, 9.18, 6.94], [5.91, 11.61, 1.85], [2.62, 0.59, 4.44], [7.0, 14.53, 0.73], [9.2, 4.96, 6.03], [7.68, 6.31, 10.96], [9.46, 13.52, 2.89], [13.06, 4.71, 13.38], [12.36, 4.34, 4.29], [12.46, 6.89, 7.16], [0.79, 3.49, 2.7], [10.62, 7.9, 3.79], [5.12, 14.43, 8.81], [9.09, 3.69, 13.8], [9.64, 12.84, 11.39], [0.61, 7.72, 14.29], [5.65, 11.73, 11.64], [1.01, 5.59, 5.93], [1.68, 5.39, 11.28], [13.09, 7.44, 11.18], [3.71, 12.17, 2.55], [5.2, 8.12, 10.07], [12.96, 10.41, 2.27], [12.47, 1.35, 12.76], [13.52, 3.71, 9.6], [1.19, 2.67, 13.95], [11.49, 7.85, 0.12], [1.95, 12.94, 10.35], [0.63, 12.78, 7.0], [6.83, 8.04, 6.29], [6.33, 1.93, 0.28], [1.44, 1.74, 11.79], [10.11, 9.03, 11.84], [2.27, 1.25, 8.43], [7.98, 0.82, 11.81], [13.54, 14.67, 9.65], [1.59, 9.27, 10.61], [12.82, 2.92, 1.4], [14.62, 7.33, 2.85], [3.42, 5.67, 0.8], [4.2, 14.69, 12.87], [5.0, 3.49, 11.89], [7.83, 2.61, 9.44]], "Te": [[4.49, 7.69, 7.68], [10.94, 1.29, 2.23], [2.4, 10.15, 1.61], [6.46, 1.8, 3.89], [4.63, 4.78, 8.39], [9.55, 9.58, 7.52], [12.3, 13.67, 1.94], [4.99, 14.41, 4.64], [8.91, 1.15, 5.82], [1.19, 7.58, 8.7], [7.34, 6.11, 4.76], [7.13, 11.9, 6.07], [6.72, 2.62, 6.66], [9.86, 5.28, 11.92], [11.38, 11.73, 8.05], [8.1, 9.7, 13.28], [2.94, 6.73, 4.52], [2.23, 9.77, 5.39], [4.07, 10.62, 7.35], [9.05, 14.06, 13.81], [9.01, 11.42, 0.38], [7.44, 13.31, 8.58], [14.15, 13.11, 4.64], [3.37, 10.44, 13.84], [12.05, 14.66, 6.11], [2.46, 2.44, 6.18], [3.3, 4.2, 2.86], [9.23, 4.9, 1.24], [9.69, 11.97, 4.92], [6.44, 9.8, 3.58], [12.84, 10.65, 4.84], [10.4, 3.29, 9.55], [0.91, 13.34, 12.71], [6.41, 5.3, 1.18], [6.45, 10.57, 9.53], [4.99, 7.73, 2.2], [4.24, 7.88, 13.32]]}}, "density": {"method": "The volume that VASP's r²SCAN+rVV10 gave after the learned potential's quench.", "known_error": "It was about 4% under the measured density in 32 chalcogenide glasses and films.", "g_per_cm3": 4.93}, "thermal_conductivity": {"method": "Calculated by the harmonic theory of Allen and Feldman, in r²SCAN+rVV10 without spin, by our plane-wave PAW DFT code. That relaxed the cell's atoms again at its volume, to 0.003 eV/Å, and found its force constants by perturbation theory, at 300 eV and Γ. They were interpolated to 4×4×4 wavevectors, with the long-ranged forces of the Born charges. A mode's diffusivity sums its couplings to the others by the heat flux, and we gave that sum's delta function a Gaussian's standard deviation of 0.32 meV, which is four spacings of the lower half of the modes. The modes have Bose–Einstein statistics, and the structure is frozen at every temperature. Anharmonicity, the long free paths of sound waves, any electrons' heat and a film's interfaces are left out.", "known_error": "It usually reads low, and it failed its check on changes. For about 35 chalcogenide glasses and films at room temperature, it gave a median of about 0.75 of the measured value, and 0.6 to 1.15 for eight in ten. Most bulk selenides read about 0.7, as did Ge₂Sb₂Te₅, the best-measured film, while one laboratory's films and two Te-rich glasses mostly read high. It followed the changes among bulk Ge–Ga–Se glasses, but among like tellurides it did worse than assuming none. Other temperatures are unchecked, and many such glasses soften or crystallise below 600 K.", "at_300_k_w_per_m_k": 0.13, "along_x_y_and_z_at_300_k_w_per_m_k": [0.127, 0.128, 0.134], "by_temperature_w_per_m_k": {"100 K": 0.121, "150 K": 0.126, "200 K": 0.128, "250 K": 0.129, "300 K": 0.13, "400 K": 0.13, "500 K": 0.131, "600 K": 0.131}}, "dielectric_response": {"method": "Perturbation theory in r²SCAN+rVV10 by our DFT code, on one shifted k-point, with the ions' part from the harmonic modes at Γ. One soft mode can dominate that part in a cell.", "known_error": "These weren't checked against measurements, and defect levels in a quenched cell's gap can inflate them. In 99 chalcogenide cells the electronic constant was a median 6% above that of a method in VASP, and the static one 9%. In this cell, the program warned that the k-points may be too few for this response.", "electronic_dielectric_constant": 12.0, "static_dielectric_constant": 21.4, "mean_born_charges_e": {"Ge": 2.59, "Se": -1.11, "Te": 0.59}}, "run_times": ["r²SCAN+rVV10 relaxation, perturbation theory with a field and Allen–Feldman sums in our DFT code (100 atoms): 2,885 s on 16 vCPUs (AMD EPYC)."]}